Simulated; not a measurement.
{"reaction": "[V(H₂O)₆]³⁺ + C₃H₂O₄²⁻ ⇌ [V(C₃H₂O₄)(H₂O)₄]⁺ + 2 H₂O", "what": "Binding of C₃H₂O₄²⁻, to give V(III) with 1 × malonate, at a net charge of +1", "ligand": {"name": "malonate", "as_a_neutral_molecule": "C₃H₄O₄", "SMILES_without_its_movable_protons,_and_with_its_donors_numbered": "[O-:1]C(=[O:2])CC([O-:3])=[O:4]"}, "about": "An equilibrium in water at 25 °C and infinite dilution, of the sort that decides what wet etches, cleans and polishes dissolve and keep in solution. A complex here has one central atom, and is given in its lowest form found, with whatever number of bound waters that has. Ions and ligands are crossed to fill series, so many of these species would really precipitate, polymerise or react further, or form too slowly to be seen, and none of that is considered.", "series": ["Binding of C₃H₂O₄²⁻, to give M(III) with 1 × malonate, at a net charge of +1", "Binding of L, with a charge of −2, to give V(III) with 1 × L, at a net charge of +1", "Binding of C₃H₂O₄²⁻, to give V(III) with n × malonate, at a net charge of +3 − 2n"], "method": {"solvent": "There are two models of the water, both inside a continuum. The fuller one gives each solute 12 explicit outer waters, beyond any that are bound to its centre. The other has no outer waters. The continuum has no hydrogen bonds, and hydrates small or highly charged ions too weakly, so without outer waters a reaction that neutralises charge is often too favourable by many powers of ten.", "structures": "The learned potential OrbMol-v2, with a cheap continuum and corrections from DFT, searched the number of bound waters, the donors, the protons' places, the shape and the conformation. The lowest forms were then relaxed in B3LYP-D4 by PySCF, in C-PCM water with SMD's radii, with def2-SVP on H to F, def2-TZVP on heavier atoms (less the main groups' f functions), and diffuse functions on N, chalcogens and halogens. They were ranked by their free energy in ωB97M-V, the main method, less 8 kJ/mol for each bound water, which is our estimate of its gain from outer waters. The lowest was given outer waters, as were any close second and any likely form with one or two more bound waters, which may last only among outer ones. The lowest of those was then taken, by that method and the potential's vibrations, or by DFT's own where those were in doubt. It's used in every method. The model with no outer waters uses the form from which that cluster was begun, which needn't be its own lowest. Except under its clusters, a species is described below as it is with no outer waters.", "outer_waters": "The learned potential searched about 250 arrangements of the outer waters on that form, and B3LYP-D4 relaxed the whole of the likeliest cluster in which the solute keeps its protons and ligands. Its vibrations are from one-sided differences of DFT's forces, less the potential's estimate of their anharmonic error. A solute X has the chemical potential of X(H₂O)₁₂, less that of (H₂O)₁₂ at a twelfth of the liquid's concentration. One minimum so stands for the liquid's many arrangements. Bound waters may come off as it relaxes, which leaves more than 12 outer ones, and those further ones are subtracted at water's own chemical potential. The solute's conformation isn't searched again among the waters, so it may keep an inner hydrogen bond that they would really open. A free ligand, or an ion with only water's ligands, usually has the mean of two or three independent searches. Any CCSD(T) value with outer waters is ωB97M-V's, plus what CCSD(T) changes in the reaction without them, in which each proton is for this counted as H₃O⁺ less H₂O. There is none if a species has another form among the waters.", "free_energies": "All methods share the terms for nuclear motion: a rigid rotor with B3LYP-D4's unscaled harmonic vibrations, from differences of its forces, with Grimme's free-rotor entropy for modes under about 100 cm⁻¹. Small imaginary wavenumbers, which waters' nearly free turns often give, count as real. The terms include the spin's multiplicity and the symmetry number, which for a complex and its clusters is that of its donors on the nearest ideal polyhedron, halved if it's chiral and its ligand isn't. A linear complex has the whole molecule's, if that is larger. Other forms, conformers and orbital degeneracy aren't counted. Solutes are at 1 mol/L, and water is the pure liquid.", "energies": "Final energies are single points by PySCF, in the def2-TZVPD basis with density fitting, in SMD's continuum of water at 25 °C, with SMD18's radii for Br and I and at least 2 Å for each metal. Elements past Kr have def2's scalar-relativistic core potentials, and there is no other relativity, no spin–orbit coupling and no counterpoise correction. The second continuum is C-PCM, with 1.2 times the van der Waals radii (1.32 Å for H, and at least 2.4 Å for metals) and no surface tensions. The values in a vacuum are on the same structures. There most ions with two or more negative charges don't bind their last electrons, which only the basis holds in. Open shells are unrestricted. Several fillings of the centre's open shell were tried where its levels lie close.", "water": "With outer waters, a water molecule's chemical potential is the step from (H₂O)₁₂ to (H₂O)₁₃, by the means of about 16 searches of each. Without them, it's that of one molecule in the continuum, at 55.34 mol/L.", "properties": "Charges, spins and Wiberg's bond orders are of ωB97M-V's orbitals in SMD, in intrinsic atomic orbitals that are built on the free atoms' Hartree–Fock orbitals. The frontier levels are that calculation's too, where the lowest empty one is often a diffuse state, and the dipole is about the centre of mass.", "tests": "Of 464 species that were searched again with twice the starts, 13 came out over 14 kJ/mol lower with outer waters, which is 2.5 powers of ten in a constant, and 13 as much higher. The largest fall was 25 kJ/mol. Of 925 searches of outer waters on ions that had several, 1 ended over 25 kJ/mol above their middle one, or the lower of two. Such a stray is left out, but wouldn't be noticed in a complex with a ligand, which nearly always has only one. In 189 reactions with no outer waters, ωB97M-V/def2-QZVPPD was 2.9 kJ/mol from the main method on average (4.2% of their free energies' mean size). In 189 reactions with no outer waters, ωB97M-V by Psi4 was 0.9 kJ/mol from the main method on average (1.3% of their free energies' mean size).", "runs": "The runs below include those on rival forms, whose warnings needn't apply to the forms that are used."}, "results": [{"model": "with 12 outer waters", "equation": "[V(H₂O)₆]³⁺ + C₃H₂O₄²⁻ ⇌ [V(C₃H₂O₄)(H₂O)₄]⁺ + 2 H₂O", "known_error": "Against 553 binding constants that were measured, or follow from measured constants, ωB97M-V's values with 12 outer waters were 2.5 powers of ten off on average (50% of their mean size), with a mean error of +1.8. The other methods' average misses were: PBE0-D3(BJ) 3.3, r²SCAN-D4 2.9, CCSD(T) 2.5 (on 131). Between like-charged cases that differ only in the ion or the ligand, the 2741 changes were off by 67% of their measured mean size, and 92% of the 1754 of a power of ten or more had the right sign. Within one oxidation state, the 2708 changes were off by 67% of their measured mean size, and 92% of the 1736 of a power of ten or more had the right sign. The check of ωB97M-V, whose marks were 2 powers of ten, 50% and 85%, was missed. For the 172 with a ligand that we class, like this one, as binding by two donors, the mean error was +2.3, with a standard deviation of 1.8. For the 22 with this case's charges, the mean error was +1.6, with a standard deviation of 1.7. For the 6 with this ligand, the mean error was +1.2, with a standard deviation of 2.1. Too few have this ion to give an error for those.", "scatter": "Independent searches of one solute's outer waters scatter by about 6 kJ/mol, which here is a standard deviation of about 1.3 in the value.", "log₁₀ K of binding": {"ωB97M-V": 8.8, "PBE0-D3(BJ)": 10.5, "r²SCAN-D4": 10.1}, "agreement": "The 3 methods agree in sign, and span 1.7, or 19% of ωB97M-V's value. They share the structures and the model of the water, whose errors aren't in that spread."}, {"model": "with no outer waters", "equation": "[V(H₂O)₆]³⁺ + C₃H₂O₄²⁻ ⇌ [V(C₃H₂O₄)(H₂O)₄]⁺ + 2 H₂O", "known_error": "Against 553 binding constants that were measured, or follow from measured constants, ωB97M-V's values with no outer waters were 9.3 powers of ten off on average (185% of their mean size), with a mean error of +9.3. The other methods' average misses were: PBE0-D3(BJ) 10.0, r²SCAN-D4 10.1, LC-ωPBE-D3(BJ) 10.4, CCSD(T) 9.1 (on 188). Between like-charged cases that differ only in the ion or the ligand, the 2741 changes were off by 121% of their measured mean size, and 93% of the 1754 of a power of ten or more had the right sign. Within one oxidation state, the 2708 changes were off by 120% of their measured mean size, and 93% of the 1736 of a power of ten or more had the right sign. The check of ωB97M-V, whose marks were 2 powers of ten, 50% and 85%, was missed. For the 172 with a ligand that we class, like this one, as binding by two donors, the mean error was +9.8, with a standard deviation of 4.6. For the 22 with this case's charges, the mean error was +14.4, with a standard deviation of 6.3. For the 6 with this ligand, the mean error was +11.8, with a standard deviation of 3.9. Too few have this ion to give an error for those.", "log₁₀ K of binding": {"ωB97M-V": 26.1, "PBE0-D3(BJ)": 27.0, "r²SCAN-D4": 27.6, "LC-ωPBE-D3(BJ)": 26.4}, "agreement": "The 4 methods agree in sign, and span 1.5, or 6% of ωB97M-V's value. They share the structures and the model of the water, whose errors aren't in that spread.", "in_another_continuum": {"ωB97M-V in C-PCM": 39.3}}], "free_energy's_parts_kJ_per_mol": {"ωB97M-V energy in a vacuum": -2398.5, "ωB97M-V SMD solvation": 2261.0, "B3LYP-D4 nuclear motion, with spin and symmetry": -11.1, "total with no outer waters": -148.7, "ωB97M-V change to the model with outer waters": 98.6, "total with 12 outer waters": -50.2}, "species": [{"species": "[V(H₂O)₆]³⁺", "spin": "triplet", "spins_tried": ["triplet"], "ωB97M-V_⟨S²⟩": 2.004, "coordination_number": 6, "shape": "octahedral", "bonds_to_the_centre": [{"donor": "H₂O", "B3LYP-D4_lengths_Å": [2.014, 2.016, 2.017, 2.018, 2.018, 2.019], "ωB97M-V_bond_orders": [0.4, 0.39, 0.39, 0.39, 0.39, 0.39]}], "ωB97M-V_charges_e": {"V": 1.59, "H₂O, on average": 0.24}, "ωB97M-V_spin_on_the_centre": 1.97, "most_positive_proton": {"on": "O", "ωB97M-V_charge_e": 0.457, "B3LYP-D4_bond_length_Å": 0.973}, "ωB97M-V_levels_eV": {"highest filled": -11.356, "lowest empty": -1.469}, "ωB97M-V_dipole_D": 0.09, "ωB97M-V_SMD_solvation_energy_kJ_per_mol": -1958.1, "B3LYP-D4_zero_point_energy_kJ_per_mol": 390.8, "B3LYP-D4_symmetric_stretch_of_the_bonds_to_the_centre_cm⁻¹": 462, "symmetry_number": 24, "searched": {"relaxations by the learned potential": 396, "constitutions ranked by DFT": 11, "forms that DFT began to relax": 12}, "other_forms": [{"form": "[V(H₂O)₇]³⁺", "spin": "triplet", "shape": "capped octahedral", "donors": {"H₂O": 7}, "free_energy_above_it_with_no_outer_waters_kJ_per_mol": {"ωB97M-V": 31.0, "PBE0-D3(BJ)": 37.1, "r²SCAN-D4": 25.1, "LC-ωPBE-D3(BJ)": 40.8}}], "its_clusters_with_outer_waters": [{"hydrogen_bonds_given_to_the_outer_waters": 12, "hydrogen_bonds_taken_from_them": 0, "ωB97M-V_charge_on_them_e": 1.01, "B3LYP-D4_bonds_to_the_centre_Å": {"H₂O": [1.997, 2.002, 2.017, 2.025, 2.027, 2.049]}, "ωB97M-V_chemical_potential_less_that_with_no_outer_waters_kJ_per_mol": -100.6}, {"hydrogen_bonds_given_to_the_outer_waters": 12, "hydrogen_bonds_taken_from_them": 0, "ωB97M-V_charge_on_them_e": 1.0, "B3LYP-D4_bonds_to_the_centre_Å": {"H₂O": [1.995, 2.015, 2.022, 2.028, 2.03, 2.049]}, "ωB97M-V_chemical_potential_less_that_with_no_outer_waters_kJ_per_mol": -93.8}, {"hydrogen_bonds_given_to_the_outer_waters": 12, "hydrogen_bonds_taken_from_them": 0, "ωB97M-V_charge_on_them_e": 1.02, "B3LYP-D4_bonds_to_the_centre_Å": {"H₂O": [1.991, 2.0, 2.016, 2.017, 2.039, 2.046]}, "ωB97M-V_chemical_potential_less_that_with_no_outer_waters_kJ_per_mol": -111.9}]}, {"species": "C₃H₂O₄²⁻", "spin": "singlet", "ωB97M-V_most_negative_donor's_charge_e": -0.79, "ωB97M-V_levels_eV": {"highest filled": -9.178, "lowest empty": 1.145}, "ωB97M-V_dipole_D": 4.65, "ωB97M-V_SMD_solvation_energy_kJ_per_mol": -908.0, "B3LYP-D4_zero_point_energy_kJ_per_mol": 134.9, "symmetry_number": 1, "searched": {"relaxations by the learned potential": 176, "constitutions ranked by DFT": 1, "forms that DFT began to relax": 2}, "its_clusters_with_outer_waters": [{"hydrogen_bonds_given_to_the_outer_waters": 0, "hydrogen_bonds_taken_from_them": 9, "ωB97M-V_charge_on_them_e": -0.65, "ωB97M-V_chemical_potential_less_that_with_no_outer_waters_kJ_per_mol": -29.5}, {"hydrogen_bonds_given_to_the_outer_waters": 0, "hydrogen_bonds_taken_from_them": 9, "ωB97M-V_charge_on_them_e": -0.65, "ωB97M-V_chemical_potential_less_that_with_no_outer_waters_kJ_per_mol": -34.2}, {"hydrogen_bonds_given_to_the_outer_waters": 0, "hydrogen_bonds_taken_from_them": 9, "ωB97M-V_charge_on_them_e": -0.63, "ωB97M-V_chemical_potential_less_that_with_no_outer_waters_kJ_per_mol": -34.3}]}, {"species": "[V(C₃H₂O₄)(H₂O)₄]⁺", "spin": "triplet", "spins_tried": ["triplet"], "ωB97M-V_⟨S²⟩": 2.006, "coordination_number": 6, "shape": "octahedral", "opposite_each_other": ["H₂O and H₂O", "H₂O and carboxyl O of C₃H₂O₄", "H₂O and carboxyl O of C₃H₂O₄"], "bonds_to_the_centre": [{"donor": "carboxyl O of C₃H₂O₄", "B3LYP-D4_lengths_Å": [1.922, 1.935], "ωB97M-V_bond_orders": [0.57, 0.53]}, {"donor": "H₂O", "B3LYP-D4_lengths_Å": [2.065, 2.068, 2.075, 2.077], "ωB97M-V_bond_orders": [0.34, 0.32, 0.31, 0.33]}], "ωB97M-V_charges_e": {"V": 1.51, "C₃H₂O₄": -1.29, "H₂O, on average": 0.19}, "ωB97M-V_spin_on_the_centre": 1.96, "most_positive_proton": {"on": "O", "ωB97M-V_charge_e": 0.449, "B3LYP-D4_bond_length_Å": 0.972}, "ωB97M-V_levels_eV": {"highest filled": -9.993, "lowest empty": -0.664}, "ωB97M-V_dipole_D": 26.76, "ωB97M-V_SMD_solvation_energy_kJ_per_mol": -543.5, "B3LYP-D4_zero_point_energy_kJ_per_mol": 402.8, "symmetry_number": 2, "searched": {"relaxations by the learned potential": 220, "constitutions ranked by DFT": 29, "forms that DFT began to relax": 9}, "other_forms": [{"form": "[V(C₃H₃O₄)(OH)(H₂O)₄]⁺", "spin": "triplet", "shape": "octahedral", "donors": {"carboxyl O of C₃H₃O₄": 1, "H₂O": 4, "OH": 1}, "the_ligands'_movable_protons_are_on": {"carboxyl O": 1}, "free_energy_above_it_with_no_outer_waters_kJ_per_mol": {"ωB97M-V": 16.0, "PBE0-D3(BJ)": 15.9, "r²SCAN-D4": 7.9, "LC-ωPBE-D3(BJ)": 19.9}}, {"form": "[V(C₃H₃O₄)(OH)(H₂O)₃]⁺", "spin": "triplet", "shape": "octahedral", "donors": {"carboxyl O of C₃H₃O₄": 2, "OH": 1, "H₂O": 3}, "the_ligands'_movable_protons_are_on": {"carboxyl O": 1}, "free_energy_above_it_with_no_outer_waters_kJ_per_mol": {"ωB97M-V": 17.1, "PBE0-D3(BJ)": 17.0, "r²SCAN-D4": 9.6, "LC-ωPBE-D3(BJ)": 17.1}}], "B3LYP-D4_harmonic_wavenumbers_cm⁻¹": "66i 42i 51 67 80 97 103 122 136 154 167 174 179 182 224 260 282 292 320 327 372 382 399 405 422 434 444 458 552 605 627 650 655 675 736 796 955 964 982 1172 1272 1304 1369 1381 1576 1579 1581 1584 1645 1676 3044 3160 3728 3729 3731 3734 3807 3808 3809 3810", "B3LYP-D4_atoms_Å": "V 0.000 0.000 0.000; O 0.373 1.189 -1.481; C -0.437 1.938 -2.172; O -0.042 2.643 -3.101; C -1.918 1.891 -1.823; C -2.301 1.787 -0.354; O -1.539 1.069 0.427; O -3.312 2.347 0.064; H -2.313 0.975 -2.302; H -2.433 2.745 -2.277; O 1.692 -1.111 -0.423; O -0.371 -1.238 1.624; O 1.165 1.166 1.264; O -1.087 -1.262 -1.221; H 1.980 -1.244 -1.342; H 2.493 -1.016 0.119; H -1.094 -1.886 1.588; H 0.370 -1.667 2.084; H 2.047 1.430 0.952; H 1.270 0.887 2.189; H -1.335 -2.141 -0.889; H -0.790 -1.382 -2.139", "forms_compared_with_outer_waters": {"about": "Each is from its own search, and as DFT left it. Their free energies are by ωB97M-V and the learned potential's vibrations, and are unsure by about 10 kJ/mol. ", "forms": [{"form": "[V(C₃H₂O₄)(H₂O)₄]⁺", "spin": "triplet", "shape": "octahedral", "donors": {"carboxyl O of C₃H₂O₄": 2, "H₂O": 4}, "free_energy_kJ_per_mol": 0}, {"form": "[V(C₃H₃O₄)(OH)(H₂O)₄]⁺", "spin": "triplet", "shape": "octahedral", "donors": {"carboxyl O of C₃H₃O₄": 1, "H₂O": 4, "OH": 1}, "the_ligands'_movable_protons_are_on": {"carboxyl O": 1}, "free_energy_kJ_per_mol": 16}]}, "its_clusters_with_outer_waters": [{"hydrogen_bonds_given_to_the_outer_waters": 8, "hydrogen_bonds_taken_from_them": 3, "ωB97M-V_charge_on_them_e": 0.52, "B3LYP-D4_bonds_to_the_centre_Å": {"carboxyl O of C₃H₂O₄": [1.967, 1.975], "H₂O": [1.991, 2.047, 2.048, 2.076]}, "ωB97M-V_chemical_potential_less_that_with_no_outer_waters_kJ_per_mol": -54.3}], "the_first_cluster's_B3LYP-D4_atoms_Å": "V 0.000 0.000 0.000; O 0.295 1.347 -1.403; C -0.526 2.155 -1.968; O -0.135 3.046 -2.745; C -2.012 1.978 -1.699; C -2.432 1.701 -0.260; O -1.698 0.898 0.458; O -3.465 2.208 0.182; H -2.325 1.094 -2.284; H -2.569 2.841 -2.079; O 1.781 -0.886 -0.487; O -0.315 -1.453 1.448; O 0.987 1.166 1.277; O -0.945 -1.183 -1.378; H 2.266 -0.500 -1.285; H 2.440 -1.019 0.253; H -0.481 -2.354 1.083; H 0.350 -1.534 2.182; H 1.714 1.779 0.942; H 0.873 1.208 2.268; H -1.113 -2.107 -1.069; H -0.463 -1.259 -2.247; O 2.886 0.004 -2.689; H 2.799 0.985 -2.713; H 2.156 -0.347 -3.237; O 1.501 -1.364 3.432; H 1.184 -0.488 3.775; H 1.487 -1.981 4.179; O -0.802 -3.604 -0.159; H -1.350 -4.403 -0.139; H 0.015 -3.823 -0.666; O 2.899 2.669 0.308; H 3.696 2.108 0.477; H 2.822 2.729 -0.670; O 3.451 -1.252 1.549; H 2.830 -1.309 2.319; H 3.929 -2.095 1.529; O -2.167 0.927 3.209; H -2.071 0.886 2.228; H -2.585 0.087 3.454; O 0.469 1.064 3.865; H -0.517 1.037 3.761; H 0.684 1.787 4.502; O 2.617 2.771 -2.506; H 3.111 3.403 -3.050; H 1.658 2.952 -2.673; O 0.621 -1.529 -3.538; H 0.993 -2.354 -3.155; H 0.250 -1.779 -4.398; O 1.480 -3.424 -1.660; H 2.289 -3.956 -1.631; H 1.686 -2.596 -1.169; O 1.075 3.075 5.638; H 1.402 2.738 6.487; H 1.781 3.660 5.321; O 4.966 0.956 0.874; H 5.530 1.235 1.610; H 4.475 0.169 1.208"}], "run_times": ["a search by a learned potential (OrbMol-v2, with a cheap continuum), with single points by B3LYP-D4 in C-PCM water in PySCF, 3 runs (3 to 22 atoms): 18 to 143 s each on 8 vCPUs (AMD EPYC).", "relaxation of the likeliest forms by B3LYP-D4 in C-PCM water, in PySCF, 2 runs (22 atoms): 965 to 1,194 s each on 8 vCPUs (AMD EPYC, Intel Xeon).", "a search by a learned potential (OrbMol-v2, with a cheap continuum), with single points and forces by B3LYP-D4 in C-PCM water in PySCF, 2 runs (22 atoms): 249 to 253 s each on 8 vCPUs (AMD EPYC).", "relaxation of the likeliest forms by B3LYP-D4 in C-PCM water, in PySCF, 2 runs (3 to 9 atoms): 17 to 71 s each on 4 vCPUs (AMD EPYC).", "vibrations by B3LYP-D4 in C-PCM water, in PySCF, 2 runs (3 to 9 atoms): 5 to 139 s each on 4 vCPUs (AMD EPYC).", "def2-TZVPD single points in PySCF, in four functionals in SMD water, and in ωB97M-V also in C-PCM and a vacuum, 9 runs (3 to 22 atoms): 11 to 1,517 s each on 4 vCPUs (AMD EPYC, Intel Xeon).", "vibrations by B3LYP-D4 in C-PCM water, in PySCF, 5 runs (19 to 25 atoms): 336 to 1,294 s each on 16 vCPUs (AMD EPYC, Intel Xeon).", "a search of outer waters by a learned potential (OrbMol-v2, with a cheap continuum), 8 runs (45 to 61 atoms): 601 to 1,175 s each on 32 vCPUs (AMD EPYC, Intel Xeon).", "relaxation with outer waters by B3LYP-D4 in C-PCM water, in PySCF, 6 runs (45 to 55 atoms): 764 to 1,602 s each on 16 vCPUs (AMD EPYC, Intel Xeon).", "vibrations with outer waters by B3LYP-D4 in C-PCM water, in PySCF, 16 runs (45 to 58 atoms): 1,426 to 2,898 s each on 32 vCPUs (AMD EPYC, Intel Xeon).", "def2-TZVPD single points in PySCF, in three functionals in SMD water, 6 runs (45 to 55 atoms): 601 to 1,705 s each on 16 vCPUs (AMD EPYC, Intel Xeon).", "a search by a learned potential (OrbMol-v2, with a cheap continuum), with single points and forces by B3LYP-D4 in C-PCM water in PySCF (25 atoms): 1,176 s on 16 vCPUs (AMD EPYC).", "relaxation of the likeliest forms by B3LYP-D4 in C-PCM water, in PySCF (25 atoms): 2,123 s on 16 vCPUs (AMD EPYC).", "def2-TZVPD single points in PySCF, in four functionals in SMD water, and in ωB97M-V also in C-PCM and a vacuum, 2 runs (25 atoms): 1,038 to 1,041 s each on 8 vCPUs (AMD EPYC).", "relaxation with outer waters by B3LYP-D4 in C-PCM water, in PySCF, 2 runs (58 to 61 atoms): 1,847 to 2,012 s each on 32 vCPUs (AMD EPYC, Intel Xeon).", "def2-TZVPD single points in PySCF, in three functionals in SMD water, 2 runs (58 to 61 atoms): 1,277 to 1,382 s each on 32 vCPUs (AMD EPYC)."]}